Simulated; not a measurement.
{"formula": "CuAl", "space_group": "Pmma", "property": "surface energy and work function", "of": {"face": "(0 0 1)", "termination": "Al, with Cu at 0.54 Å beneath it as cut"}, "method": {"name": "r²SCAN on a slab", "program": "dft", "known_error": "In our r²SCAN tests, work functions were 0.2 eV too low on average and up to 0.7 (37 faces of 16 crystals), and five elements' mean surface energies within 21% of measurement; compounds' are untested."}, "notes": ["The surface stress is rough: in our test on one face of a metal, it went from 0.8 to 1.9 N/m with the mesh and the thickness.", "The cut breaks 34.3 Cu–Al (2.65 Å) and 17.2 Al–Al (2.77 Å) bonds per nm², for the two new faces together.", "The slab is bare and stoichiometric. A learned potential (PET-OMat) chose its cut and starting positions, from which r²SCAN relaxed it. A reconstruction may have been missed, and no other thickness was tried."], "caution": "The crystal's structure or ground state is in some doubt; see the notes after the results.", "values": {"surface_energy_J_per_m2": 1.05, "work_function_eV": 4.4, "tensile_surface_stress_averaged_over_directions_N_per_m": 2.4, "outer_atoms_move_out_from_slab_middle_A": {"Al": -0.09}}, "structure": {"cell": {"a": 4.291, "b": 2.718, "c": 4.456}, "sites": [["Cu", "2e", 0.25, 0, 0.1839], ["Al", "2f", 0.25, 0.5, 0.6958]], "relaxed_in": "r²SCAN", "starting_structure": "a calculated one from the Alexandria database", "slab": {"atoms": 16, "thickness_A": 17.8, "surface_cell": {"a": 2.72, "b": 4.29, "gamma": 90.0}}}, "ground_state": {"method": "r²SCAN", "program": "dft", "energy_above_hull_meV_per_atom": 36, "magnetic_order": "none"}, "notes_on_the_results": {"notes": ["Another cut of this face gives 0.95 J/m².", "The remaining notes are on the crystal's structure and ground state.", "The crystal lies 36 meV per atom above another structure of this formula, a measured one (COD 9017528) in space group C2/m."]}, "run_times": {"this_property": ["The learned potential PET-OMat, first guess at the structure, which DFT may not use (4 atoms): 12 s on 4 vCPUs (AMD EPYC).", "The learned potential PET-OMat, screening and relaxations of candidate slabs, 3 runs (at most 112 atoms): from 18 s (1 face) to 1.9 min (12 faces) on 16 vCPUs, summing to 2.7 min.", "r²SCAN relaxation in a fixed cell, 4 runs (cell with vacuum): from 12 s (16 atoms, 126 k-points, 4 steps) to 22 s (20 atoms, 84 k-points, 4 steps) on 16 vCPUs (AMD EPYC), summing to 65 s.", "r²SCAN single point, 4 runs (cell with vacuum): from 16 s (16 atoms, 260 k-points) to 23 s (20 atoms, 180 k-points) on 16 vCPUs (AMD EPYC), summing to 78 s.", "r²SCAN single point, 3 runs (4 atoms): from 18 s (3,900 k-points) to 31 s (3,780 k-points) on 4 vCPUs (AMD EPYC), summing to 69 s.", "Together these used 86 vCPU-minutes.", "These runs were for 4 cuts of its faces together."]}}